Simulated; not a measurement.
{"formula": "BaMg2Au2Sn2", "space_group": "R-3m", "property": "electric field gradients and quadrupole couplings", "method": {"name": "r²SCAN", "program": "dft", "known_error": "These runs use's own PAW data, which differ from the ground state's."}, "notes": ["The gradients are for atoms at rest. Vzz is the tensor's principal value of largest size. A coupling is the size of eQVzz/h, for the isotope's tabulated quadrupole moment Q (Stone, IAEA, INDC(NDS)-0833, 2021).", "Spin–orbit coupling is left out, which can move the gradients at and beside Au and Sn. In our tests it moved some heavy elements' by next to nothing, and Bi's in Bi₂Se₃ by over half."], "caution": "Some of these results are doubtful; see the notes after them.", "structure": {"cell": {"a": 4.681, "c": 27.774}, "sites": [["Ba", "3a", 0, 0, 0], ["Mg", "6c", 0, 0, 0.1386], ["Au", "6c", 0, 0, 0.4419], ["Sn", "6c", 0, 0, 0.2497]], "relaxed_in": "r²SCAN", "starting_structure": "a calculated one from the Alexandria database"}, "values": {"sites": {"Ba": {"Vzz_1e21_V_per_m2": 0.84, "asymmetry": 0.0, "isotope": "137Ba", "quadrupole_coupling_size_MHz": 4.79, "highest_NQR_line_MHz": 2.4}, "Mg": {"Vzz_1e21_V_per_m2": 0.96, "asymmetry": 0.0, "isotope": "25Mg", "quadrupole_coupling_size_MHz": 4.64, "highest_NQR_line_MHz": 1.39}, "Au": {"Vzz_1e21_V_per_m2": 18.0, "asymmetry": 0.0, "Vzz_axis": "along c", "isotope": "197Au", "quadrupole_coupling_size_MHz": 238, "highest_NQR_line_MHz": 119}, "Sn": {"Vzz_1e21_V_per_m2": -4.86, "asymmetry": 0.0}}}, "ground_state": {"method": "r²SCAN", "program": "dft", "energy_above_hull_meV_per_atom": 52, "magnetic_order": "none"}, "notes_on_the_results": {"notes": ["By Löwdin's projections in the DFT code, Au's d orbitals hold 9.73 electrons, and dxy + dx²−y² − (dxz + dyz)/2 − dz² is −0.07, with z along the axis of Vzz. These counts move charge from anions to cations, so they compare only between sites with like neighbours, and to about 0.03 electron. A positive imbalance makes Vzz more positive, but uneven p orbitals, which aren't counted, often outweigh it.", "The gradient at Au is less sure than the known error says. Those of linear gold(I) were 11 to 38% too small, and those of square-planar gold(III) up to 1.9 mm/s off, most of all where the measured one is near zero.", "At Ba, Mg and Sn, a coarser mesh of k-points may change the gradient by up to a quarter, or by 0.04 × 10²¹ V/m² where it is small."]}, "run_times": {"this_property": ["r²SCAN single point with electric field gradients (7 atoms, 2,700 k-points): 65 s on 4 vCPUs (Intel Xeon).", "r²SCAN single point with electric field gradients on a coarser k-mesh as a check (7 atoms, 1,323 k-points): 28 s on 4 vCPUs (Intel Xeon).", "r²SCAN single point (7 atoms, 578 k-points): 22 s on 4 vCPUs (AMD EPYC).", "Together these used 7.7 vCPU-minutes."]}}